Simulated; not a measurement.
{"formula": "RhP2", "space_group": "P2_1/c", "property": "point defect", "of": {"defect": "O on P's site", "site": ["P", "4e", 0.3398, 0.6198, 0.1335]}, "method": {"name": "HSE06 supercell at one k-point, with the atoms held where r²SCAN left them after a search in PBEsol, and corrected for its size", "program": "VASP 6.6.1, with our DFT code for the band gap and the permittivities, our DFT code for the step to the valence-band top, our DFT code for the search for higher spins, and pydefect 0.10.1 for the correction", "known_error": "Twenty donors' levels were 0.13 eV from measured ones on average, but the eight deeper than 0.1 eV were 0.3 off and the worst 1.2. Any check of this hybrid's levels against measurement, here or in the notes, used r²SCAN's step from the supercell's highest filled level to the valence-band top. None was repeated with the hybrid's own step, which is used here. That step is calculated in our DFT code, and is taken to be the same in VASP."}, "notes": ["Only the nearest neighbours are listed, so longer bonds may be left out."], "caution": "Some of these results are doubtful; see the notes after them.", "values": {"host_band_gap_eV": 0.82, "stable_charges": [1, 0], "further_charges_may_be_stable": true, "transition_levels": [{"charges": "+1/0", "above_valence_band_eV": 0.38, "below_conduction_band_eV": 0.44}]}, "structure": {"cell": {"a": 5.766, "b": 5.81, "c": 5.858, "beta": 112.47}, "sites": [["Rh", "4e", 0.2278, 0.0016, 0.2105], ["P", "4e", 0.1656, 0.1226, 0.813], ["P", "4e", 0.3398, 0.6198, 0.1335]], "relaxed_in": "r²SCAN", "starting_structure": "a calculated one from the Materials Project"}, "ground_state": {"method": "r²SCAN", "program": "our DFT code", "energy_above_hull_meV_per_atom": 0, "magnetic_order": "none"}, "notes_on_the_results": {"notes": ["Charges from +1 to −3 were calculated, in a supercell of 72 atoms whose images lie 10.9 Å apart. There, at one mean-value k-point, away from Γ, VASP relaxed 18 defect structures with PBEsol, and then, with r²SCAN, the best at each charge that the defect held. A relaxation stops, often at its first step in the second functional, once it is predicted to gain under 4 meV more in the first or 8 meV in the second, and that gain is counted. One that runs out of steps may have up to 50 meV left. The size correction (after Kumagai and Oba) uses a static permittivity of 24 to 27 by axis. Of two sites it is on the one that is lowest at a charge of +1, by 0.32 eV in PBEsol. Its other charges were started only there, and on another site its levels may differ.", "VASP then ran HSE06 on three of the defect's structures and on the perfect cell, with the atoms held. Those are the states that were stable in r²SCAN or might become so, and the hybrid hasn't tested any other charge. The valence-band top is the perfect cell's highest level, moved by HSE06's own step from its k-point to the true top, and the gap of 0.8 eV is HSE06's by our DFT code. The step from the perfect cell's highest filled level to the valence-band top is 0.25 eV, by two HSE06 runs in our DFT code on r²SCAN's structures: the perfect supercell at its one k-point, and the crystal's own cell on a k-mesh. Having only one k-point shifts that level, usually downwards through the exact exchange, and counting the step from it cancels that error.", "A charge of −3 isn't counted, since its last carriers may belong to the host, and stay near the defect only in so small a cell. But it may be a real state of the defect.", "As the Fermi level rises through the gap, the defect's charge seems to go from +1 to 0, then −3. (+1/0) lies 0.38 eV above the valence-band top and 0.44 eV below the conduction-band bottom. (0/−3) isn't settled, and came out 0.71 eV above the valence-band top and 0.11 eV below the conduction-band bottom. It takes more than one electron at once (negative U), and there the charge −1 lies at most 0.11 eV higher (as 0 with a free electron) and −2 lies at most 0.22 eV higher (as 0 with free electrons).", "At a charge of +1, it has 1 P at 1.63 Å and 3 Rh at 2.53 to 2.58 Å, where P had 1 P at 2.22 Å and 3 Rh at 2.41 Å, and lies 0.4 Å off the site. At a charge of 0, with one unpaired electron and 40% of the atoms' spin on one Rh, it has 1 P at 1.60 Å and 2 Rh at 2.46 to 2.61 Å, where P had 1 P at 2.22 Å and 3 Rh at 2.41 Å (of which 1 Rh is now 2.72 Å away), and lies 0.5 Å off the site. At a charge of −3, it has 1 P at 1.58 Å and 2 Rh at 2.45 Å, where P had 1 P at 2.22 Å and 3 Rh at 2.41 Å (of which 1 Rh is now 2.87 Å away), and lies 0.5 Å off the site.", "Where a closed shell's last filled and first empty orbitals lay close in energy and were at least partly localised, our DFT code relaxed it in r²SCAN both without spin and as a triplet. For the charge of −3, where they lay 0.26 eV apart, the triplet puts an electron into the conduction band, and so isn't counted as a state of the defect; its total energy is 0.15 eV higher than the closed shell's. Our DFT code then ran HSE06 on both spins, each held at its own structure in r²SCAN. In HSE06 the triplet at −3 puts a carrier into a band. At the closed shell's structure instead, the triplet puts a carrier into a band. No state with opposed spins and no net moment was sought.", "That near the conduction-band bottom, and at so high a charge, (0/−3) may not lie in the gap at all, given the error of the correction for the cell's size. At a charge of −1 the extra electrons spread widely from each of the search's usual starting structures that settled in PBEsol, whose conduction band lies too low. So four distorted starting structures were relaxed again at a k-point where that band lies 0.10 eV higher. None gave a settled structure with those electrons localised in the gap. A DX centre isn't ruled out.", "The remaining notes are on the crystal's structure and ground state.", "In r²SCAN, a gap as narrow as this crystal's is often half the real one, or less."]}, "run_times": {"this_property": ["Our DFT code, r²SCAN single point (12 atoms, 48 k-points): 8 s on 4 vCPUs (AMD EPYC).", "Our DFT code, HSE06 single point with band energies (12 atoms, 90 k-points, bands at 7 k-points): 2.0 min on 16 vCPUs (AMD EPYC).", "Our DFT code, r²SCAN single point with band energies (12 atoms, 5×5×5 k-mesh, bands at 4 k-points): 10 s on 4 vCPUs (AMD EPYC).", "Our DFT code, r²SCAN DFPT Γ-point phonons, permittivity and Born charges with their ground state (12 atoms, 128 k-points, 520-point k-mesh for the density and further k-points of its own for the field's response): 2.2 min on 16 vCPUs (AMD EPYC).", "pydefect, finite-size charge corrections, 27 runs: 2 to 3 s each on 4 vCPUs (AMD EPYC), summing to 73 s.", "Our DFT code, r²SCAN relaxation of a supercell's atoms, to compare its spins, 4 runs (72 atoms, 1 k-point): from 58 s (2 steps) to 12 min (spin-polarised, 4 steps) on 4 vCPUs (Intel Xeon), summing to 18 min.", "Our DFT code, HSE06 single point of a supercell, to compare its spins, 3 runs (72 atoms, 1 k-point): from 3.6 min to 8.6 min (spin-polarised) on 4 vCPUs (Intel Xeon), summing to 20 min.", "Our DFT code, HSE06 single point of the perfect supercell for the step to the valence-band top (72 atoms, 1 k-point): 66 s on 16 vCPUs (Intel Xeon).", "Our DFT code, HSE06 single point with band edges for the step to the valence-band top (12 atoms, 125 k-points): 69 s on 16 vCPUs (Intel Xeon).", "Its runs, timed or not, include those on the perfect crystal, and the semilocal search for the defect's structures."]}}